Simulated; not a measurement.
{"series": "The residual resistivity of TiSi2 (C54) with Zn on sites of Si", "what_changes": "their number", "about": "These values are gathered from the members' own records, and the series may have further members that aren't given here. A pair of members is compared in the methods that have both. The methods disagree on it if two put it in opposite orders, each by more than any stated margin, and it's otherwise too close to tell if one is within that margin. Signs are counted likewise. A percentage is null where the mean size is within the margin. Agreement between methods doesn't show that they're right.", "quantities": [{"quantity": "the residual resistivity, in µΩ·cm", "methods_and_checks": ["The Kubo–Greenwood formula on plane-wave DFT in VASP, with our own extrapolation from an added scattering rate η to none, in three random supercells of about 200 sites, with their atoms at rest after relaxations by a learned potential and then PBEsol. The cells' scatter leaves a value unsure by several per cent or more, in all the methods alike, so close members' order is unsure. We didn't calculate whether a crystal would hold so much disorder. We compared about 680 of our results with about 3 defects for each 100 sites, in PBEsol, with the dilute limit by another method and program, which they needn't match exactly. In hosts with ample carriers, about 530 defects with no spin gave a median of 0.99 times that limit, with four fifths between 0.78 and 1.22 times, and all between 0.3 and 2.5. Another 70 weak scatterers, whose limit is under 5 µΩ·cm, gave 0.8 to 2.3 times, and 34 that were run with spin 0.2 to 1.9. In semimetals and other hosts with few carriers, 46 gave 0.1 to 3.3 times. That leaves out the cases that we call unresolved and ten whose guests lay in another place, and no larger amount was compared. The functionals share these errors, so their spread is no bound on them. This method narrowly passed its lab check on crystals. r²SCAN (or PBEsol, for three with moments) was off by a factor of 1.32 on average, where our limit for passing is 1.35, against the measured residual resistivities of 21 crystals with 2 to 26% of vacancies or solutes. It gave 0.6 to 1.3 times the measured value, but 3.5 times for one nitride whose perfect crystal is unstable. It put in the right order all ten pairs that differ only in amount, and whose measured values differ by over 20%. None had interstitials or exchanged atoms, and none was of NiAl, TiN, Ru, Mo, Rh or Ir."], "members": [{"member": "2.9 for each 100 of all its sites, which is 4% of its Si sites", "r²SCAN": 19.9, "PBEsol": 19.9, "LDA": 20.1}, {"member": "6.2 for each 100 of all its sites, which is 9% of its Si sites", "r²SCAN": 37.7, "PBEsol": 37.0, "LDA": 37.3}, {"member": "11.9 for each 100 of all its sites, which is 18% of its Si sites", "r²SCAN": 64.8, "PBEsol": 63.2, "LDA": 63.9}], "agreement": {"margin": 2.0, "all methods": {"on_each_member's_sign": {"agree": 3, "disagree": 0}, "on_each_pair's_order": {"agree": 3, "disagree": 0}}, "PBEsol against r²SCAN": {"on_each_member's_sign": {"agree": 3, "disagree": 0}, "on_each_pair's_order": {"agree": 3, "disagree": 0}, "mean_difference": -0.767, "mean_absolute_difference_as_percent_of_the_mean_size": 1.9, "mean_absolute_difference_in_changes_between_members_as_percent_of_their_mean_size": 3.6}, "LDA against r²SCAN": {"on_each_member's_sign": {"agree": 3, "disagree": 0}, "on_each_pair's_order": {"agree": 3, "disagree": 0}, "mean_difference": -0.367, "mean_absolute_difference_as_percent_of_the_mean_size": 1.2, "mean_absolute_difference_in_changes_between_members_as_percent_of_their_mean_size": 2.4}}}]}